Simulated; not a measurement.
{"formula": "Pd3V2S8", "space_group": "P-3m1", "property": "band gap", "method": {"name": "HSE06, without phonons or spin–orbit coupling, but for the values that name the coupling", "program": "dft", "known_error": "In our tests on nine compounds of Pd, Pt or Ir without moments, none an oxide, fluoride or chloride, HSE06 missed the measured gap by 0.3 eV on average, either way."}, "notes": ["HSE06's band edges were sought on its k-mesh, at points where the ground state's bands lie at or near their edges, and where its own levels pointed to a narrower gap. So a place that symmetry doesn't fix is usually taken from those bands, and is only rough.", "Coordinates of k are in the reciprocal axes of the conventional cell."], "structure": {"cell": {"a": 7.235, "c": 6.352}, "sites": [["Pd", "3e", 0.5, 0, 0], ["V", "2d", "1/3", "2/3", 0.3119], ["S", "2d", "1/3", "2/3", 0.6331], ["S", "6i", 0.1716, 0.8284, 0.1852]], "relaxed_in": "r²SCAN+rVV10", "starting_structure": "a calculated one from the Open Quantum Materials Database"}, "values": {"band_gap_eV": 1.72, "gap_type": "indirect", "valence_top_at": "L", "conduction_bottom_at": "K", "least_direct_gap_eV": 2.25, "least_direct_gap_at": "near k = (0, 0.39, 0.3)", "band_gap_with_spin_orbit_eV": 1.71}, "ground_state": {"method": "r²SCAN+rVV10", "program": "dft", "energy_above_hull_meV_per_atom": 53, "band_gap_eV": 1.01, "magnetic_order": "none"}, "notes_on_the_results": {"notes": ["The gap with spin–orbit coupling is HSE06's, less the 0.01 eV that the coupling takes from the gap in r²SCAN on this structure."]}, "run_times": {"this_property": ["HSE06 single point with band energies (13 atoms, 80 k-points, bands at 5 k-points): 37 s on 16 vCPUs (AMD EPYC).", "r²SCAN single point, 2 runs (13 atoms): 8 s (48 k-points) and 12 s (150 k-points) on 4 vCPUs (AMD EPYC).", "r²SCAN single point with band energies, 3 runs (13 atoms, 48 k-points): from 15 s (bands at 15 k-points) to 17 s (bands at 41 k-points) on 4 vCPUs (AMD EPYC), summing to 48 s.", "r²SCAN+SOC single point with band energies (13 atoms, 48 k-points, with a search for the band edges over many further k-points): 13 s on 16 vCPUs (AMD EPYC).", "Together these used 18 vCPU-minutes.", "Of these, the runs added for a study of the band edges with spin–orbit coupling (methods run: r²SCAN, r²SCAN+SOC) used 8.0 vCPU-minutes.", "A calculation may also rest on runs that weren't added for it."]}}